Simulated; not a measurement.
{"formula": "Ca5MgCu4", "space_group": "C2/m", "property": "optical response and colour of a metal", "method": {"name": "r²SCAN", "program": "dft", "known_error": "In our tests on 21 metals, its reflectance near 633 nm missed the measured one by 4 percentage points in the median, but by 19 to 28 in copper, TiN and AuAl₂, and in an earlier test by 38 in VN."}, "notes": ["The spectrum is that of independent particles, without local fields or spin–orbit coupling. The free electrons' damping isn't calculated, but taken as 0.1 eV. The transitions between bands are smeared by 0.1 eV, and their lifetimes, which would smooth peaks and dips, are left out.", "A reflectance is a flat surface's at normal incidence, and the colour is that of its mirror reflection in daylight. They and ε are means over polarisations. The film is free-standing and has that mean ε, and the sunlight is AM1.5G. The sphere is far smaller than the wavelength, and a value for a range is a mean over photon energy.", "r²SCAN puts the filled d bands of Cu too high, so any transitions from them begin too low, in a true metal by some tenths of an eV.", "The lowest plasmon is taken as the first energy at which ε₁ rises through zero with an ε₂ under 2, or under 5 if that zero is sharp. The strongest peak of energy loss can lie far higher. Over 8 eV ε₁ often grazes zero, so the plasmon can be many eV wide, and another zero could have counted. Its energy hasn't been tested against measurement."], "values": {"unscreened_plasma_energy_of_free_electrons_eV": 3.92, "least_unscreened_plasma_energy_over_polarisations_eV": 3.31, "polarisation_of_plasmon_and_onset": "in the direction in which the crystal conducts best", "lowest_plasmon_eV": 9.75, "interband_onset_eV": null, "reflectance_percent": {"450 nm": 60, "550 nm": 70, "633 nm": 76, "650 nm": 77}, "permittivity_at_633_nm": {"ε1": -10, "ε2": 5.5}, "interband_ε2": {"0.5 eV": 92, "0.75 eV": 44, "1 eV": 28, "1.25 eV": 16, "1.5 eV": 10, "2 eV": 5.1, "3 eV": 3.2, "5 eV": 2.9}, "plasmonic_quality_−ε1/ε2_at_633_nm": 1.9, "colour_CIELAB": {"L*": 87, "a*": -1, "b*": 10, "C*": 10}, "sunlight_absorbed_by_an_opaque_piece_percent": 26, "daylight_through_a_10_nm_film_percent": 54, "width_of_hyperbolic_range_eV": 0.0, "absorption_of_a_small_sphere_in_water_um2_per_um3": {"400 to 700 nm": 51, "700 to 1350 nm": 4.3}, "mean_interband_ε2_from_800_to_2500_nm": 32}, "structure": {"cell": {"a": 18.341, "b": 4.139, "c": 7.619, "beta": 111.92}, "sites": [["Ca", "2a", 0, 0, 0], ["Ca", "4i", 0.3086, 0, 0.9067], ["Ca", "4i", 0.353, 0, 0.4682], ["Mg", "2c", 0, 0, 0.5], ["Cu", "4i", 0.1235, 0, 0.8056], ["Cu", "4i", 0.4571, 0, 0.2546]], "relaxed_in": "r²SCAN", "starting_structure": "a calculated one from the Alexandria database"}, "ground_state": {"method": "r²SCAN", "program": "dft", "energy_above_hull_meV_per_atom": 60, "magnetic_order": "none"}, "notes_on_the_results": {"notes": ["The free electrons' plasma energy is 3.92 eV (4.5 along b, 3.9 at 33° from c and 3.3 at 11° from a). The plasmon is given for light polarised in the direction in which the crystal conducts best. With the transitions between bands, the lowest plasmon lies at 9.75 eV, where that polarisation's ε₁ rises through zero and ε₂, with the free electrons' part, is 0.60.", "For light polarised in the direction in which the crystal conducts best, the ε₂ of the transitions between bands is already over 1 at 0.3 eV, the lowest energy that is looked at, so no onset is given. A clear window, in which it stays under 1 just above the plasmon, is looked for only where the plasmon lies under 5 eV.", "At 633 nm, by axis, ε is −13 + 4.3i along b, −11 + 5.4i at 53° from a and −7.1 + 7.0i at 31° from c. Depending on the polarisation, the reflectance runs from 64 to 85%, a contrast of 21 points.", "The absorption of a small sphere of it in water has no strong, clear peak between 0.5 and 5 eV. The sphere's plasmon needs ε₁ near −3.5 and a small ε₂."]}, "run_times": {"this_property": ["r²SCAN single point with independent-particle optics (10 atoms, 240 k-points, 120-point k-mesh for the optics, 169 bands, k·p interpolation between the k-points): 46 s on 16 vCPUs (AMD EPYC)."]}}